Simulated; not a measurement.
{"step": "CCHCH2CHCCH2CH2CHO* + O* → CCHCH2CCCH2CH2CHO* + OH*", "face": "Ru(0001)", "about": "Part of a network of reactions for the thermal atomic layer deposition of Ru on itself. The slab was cut from the crystal at rev-vdW-DF2's lattice (a = 2.711, c = 4.276 Å), and is 6.4 Å thick, with its lowest 50% of atoms held. In rev-vdW-DF2's tests of this slab with Cl, CO and an adatom, a finer k-mesh than the energies' moved an energy of adsorption by up to 0.01 eV (0.5%), a wider cell (where the site was the same) by 0.01 eV (0.6%), and more held layers by 0.07 eV (3.3%), where the percentages are of those energies' mean size.", "method": "Plane-wave PAW DFT in our DFT code. rev-vdW-DF2 made the structures and vibrations, from starts that learned potentials proposed, and r²SCAN+rVV10, optB88-vdW and RPBE are single points on those structures. optB88-vdW is close kin to rev-vdW-DF2, so their agreement shows little, and RPBE has no dispersion, so it binds large fragments too weakly. A star marks what is adsorbed. Each fragment is alone in its cell on a clean face, where a film that grows is crowded and rough. Energies are electronic, with no zero-point energy unless they say so. The slab is Ru100, with its lowest 50 atoms held, in a cell of 1.59 nm² by 22.5 Å, with a dipole correction. Its k-mesh is 2×2 shifted for structures and 3×3 shifted for energies, which are extrapolated from a Gaussian smearing of 0.2 eV. Each energy had a search for lower electronic states. rev-vdW-DF2's also tested for a magnet, and the other methods have spin only where it found one. Wavenumbers are with the slab held still, so by the reduced mass the stretch of a bond to one of its atoms is too low, by up to about half where that atom is much the lighter. Reactants and products are each at their lowest found, and apart, from runs that aren't among those timed here. Atoms count as bonded within 1.22 times the sum of their covalent radii plus 0.1 Å, and hollows of different stacking aren't told apart.", "search": "The learned potential PET-MAD began 18 scans and 40 guesses with the bonds half made, and refined the lowest, which it also tried at 24 other places. Another learned potential climbed from 32 copies of the lowest tops. DFT tried 4 of the lowest paths, and a lower one may exist. Moves between sites and conformers are taken to be faster than the step. One calculator jumped between all these structures, which is the likely cause of any warning on its trajectory's energy.", "known_errors": ["Against 15 barriers of small molecules on Ru, Rh, Ir and NiAl, derived from measurements (three are those of functionals that match molecular beams, one of them RPBE), the mean absolute error was 0.41 eV (46% of the mean size) in rev-vdW-DF2, 0.50 (55%) in r²SCAN+rVV10, 0.35 (39%) in optB88-vdW and 0.16 (18%) in RPBE. On average rev-vdW-DF2 put the 7 from the gas 0.56 eV (77%) too low, the 5 splittings on the surface 0.29 eV (31%) too low and the 3 recombinations 0.28 eV (22%) too high. In rev-vdW-DF2, 29 differences between them of over 0.2 eV (0.87 on average) were 58% off, and 86% had the right sign. So rev-vdW-DF2 missed our pass mark (0.2 eV and 25%, with differences under 50% off and 85% right in sign). RPBE met it. Trends between faces are barely tested. No measured case had a halogen, a precursor or a large ligand, or was on Mo or a silicide.", "A random 162 steps were searched again on PET-MAD alone, about three times as hard and from another seed. In rev-vdW-DF2 its top was over 0.1 eV lower (about 14% of a typical barrier) in 24, and that much higher in 11. Only 10 of the lower ones were converged saddles that lead to the products, and those were at most 0.5 eV lower.", "As a test of the program alone, VASP made r²SCAN+rVV10 single points on the same structures for 1099 steps of smaller fragments without spin. Its barriers differed from our DFT code's by a mean 0.004 eV (0.6% of their mean size), and by at most 0.03."], "outcome": "The top is a saddle that was converged on DFT's forces, with a negative curvature along its mode. DFT relaxations from its two sides gave the structures before and after it. Those could stop at 0.05 eV/Å, so either may be a shelf and no true minimum.", "top_above_the_reactants_eV": {"rev-vdW-DF2": 1.33, "r²SCAN+rVV10": 1.42, "optB88-vdW": 1.35, "RPBE": 1.24, "range": "0.18 eV, 13% of their mean size (0.09 eV without RPBE)"}, "reaction_energy_eV": {"rev-vdW-DF2": -0.03, "r²SCAN+rVV10": 0.02, "optB88-vdW": -0.08, "RPBE": -0.1, "range": "0.12 eV, of values near zero (0.10 eV without RPBE)", "signs": "too near zero to tell"}, "rates": {"about": "By transition-state theory, at kT/h over the highest in free energy of the top and the two sides, with no tunnelling, diffusion or count of equivalent paths. Where two fragments meet, a constant is per site, and is to be multiplied by both coverages. The adsorbate's atoms vibrate harmonically on a rigid slab, with imaginary modes and those under 50 cm⁻¹ raised to that, which understates the entropy of what is loosely bound.", "°C": [200, 300, 400], "forward": {"rev-vdW-DF2_zero_point_change_to_the_top_eV": -0.07, "rev-vdW-DF2_prefactor_over_the_top_at_300_°C_per_s": "1.1e+13", "log10_rate_constant_per_s": {"rev-vdW-DF2": [-0.5, 1.9, 3.6], "r²SCAN+rVV10": [-1.4, 1.2, 3.0], "optB88-vdW": [-0.7, 1.8, 3.5], "RPBE": [0.5, 2.7, 4.3], "range": [1.9, 1.5, 1.3], "range_without_RPBE": [0.9, 0.7, 0.6]}}, "backward": {"rev-vdW-DF2_zero_point_change_to_the_top_eV": -0.14, "rev-vdW-DF2_prefactor_over_the_top_at_300_°C_per_s": "3.6e+12", "log10_rate_constant_per_s": {"rev-vdW-DF2": [-0.4, 1.8, 3.4], "r²SCAN+rVV10": [-0.9, 1.5, 3.1], "optB88-vdW": [-1.3, 1.1, 2.8], "RPBE": [-0.2, 2.0, 3.6], "range": [1.1, 0.9, 0.8], "range_without_RPBE": [0.9, 0.7, 0.6]}}}, "in_rev-vdW-DF2": {"apart": {"CCHCH2CHCCH2CH2CHO*": "C to 3 Ru (×2); C to 1 Ru (×3); C to 2 Ru; H to 1 Ru (×2); O to 1 Ru", "O*": "O to 3 Ru", "CCHCH2CCCH2CH2CHO*": "C to 3 Ru; C to 1 Ru (×2); C to 2 Ru (×2); O to 2 Ru", "OH*": "O to 3 Ru"}, "along_the_path": {"before": {"eV_against_the_top_on_the_structures_mesh": -0.42, "parting_C7–H8_Å": 1.14, "forming_H8–O19_Å": 1.94, "bonded": "C to 3 Ru; C to 1 Ru; C to 2 Ru (×3); H to 1 Ru (×2); O to 1 Ru; O to 3 Ru"}, "top": {"eV_against_the_top_on_the_structures_mesh": 0.0, "parting_C7–H8_Å": 1.4, "forming_H8–O19_Å": 1.32, "bonded": "C to 3 Ru; C to 1 Ru; C to 2 Ru (×3); H to 1 Ru (×2); O to 1 Ru; O to 3 Ru"}, "after": {"eV_against_the_top_on_the_structures_mesh": -1.05, "parting_C7–H8_Å": 4.15, "forming_H8–O19_Å": 0.97, "bonded": "C to 3 Ru; C to 1 Ru; C to 2 Ru (×3); H to 1 Ru; O to 1 Ru; O to 3 Ru"}}, "at_the_top": {"bonds_to_the_slab_Å": {"C1–Ru(s)": [1.95, 2.04, 2.1], "C2–Ru(s)": [2.29], "C7–Ru(s)": [2.14, 2.24], "H8–Ru(s)": [1.87], "C9–Ru(s)": [2.05, 2.22], "C16–Ru(s)": [2.28, 2.43], "H17–Ru(s)": [1.88], "O18–Ru(s)": [2.0], "O19–Ru(s)": [2.03, 2.07, 2.21]}, "own_bonds_Å": {"C1–C2": 1.41, "C2–C4": 1.51, "C4–C7": 1.52, "C7–H8": 1.4, "C7–C9": 1.41, "C9–C10": 1.5, "C10–C13": 1.54, "C13–C16": 1.53, "C16–H17": 1.21, "C16–O18": 1.35}, "bader_charge_e": -2.04, "bader_charges_e": {"C1": -0.49, "C2": -0.09, "C4": 0.06, "C7": -0.35, "C9": -0.25, "C10": 0.06, "C13": 0.06, "C16": 0.41, "O18": -0.99, "O19": -0.92}, "work_function_eV": {"clean": 5.29, "with_it": 4.68}, "d_band_centre_of_the_bonded_atoms_when_clean_eV": -1.46, "largest_move_of_a_slab_atom_Å": 0.28, "wavenumbers_cm-1": "1376i 101 129 176 198 230 253 268 285 313 325 337 342 372 389 473 474 492 546 555 614 636 678 786 801 854 898 915 938 939 970 1009 1016 1041 1047 1119 1138 1148 1155 1233 1252 1260 1316 1349 1399 1400 1408 1418 1429 1882 2884 2927 2940 2948 2979 2992 3032", "structure_Å": "C1 0.00 0.00 1.29; C2 0.85 -0.62 2.23; H3 1.60 -0.04 2.78; C4 0.25 -1.84 2.88; H5 -0.29 -1.56 3.80; H6 1.03 -2.57 3.16; C7 -0.70 -2.45 1.85; H8 -0.35 -3.79 1.79; C9 -2.11 -2.41 1.87; C10 -2.94 -2.41 3.13; H11 -3.84 -1.79 3.04; H12 -2.37 -2.08 4.01; C13 -3.35 -3.89 3.22; H14 -4.02 -4.08 4.08; H15 -2.46 -4.54 3.31; C16 -4.11 -4.19 1.93; H17 -4.21 -5.39 1.87; O18 -5.33 -3.61 1.95; O19 -0.07 -5.03 1.40; Ru(s) -1.43 -1.04 0.26; Ru(s) 1.38 -0.97 0.04; Ru(s) -0.04 1.51 0.06; Ru(s) -0.01 -3.31 0.02; Ru(s) -2.88 -3.33 0.21; Ru(s) -4.08 -5.69 0.02; Ru(s) -5.50 -3.32 -0.02; Ru(s) 1.36 -5.69 0.05; Ru(s) -1.42 -5.72 0.05"}}, "notes": ["Whatever has over nine atoms other than H is in a wider cell than the rest. Each energy is taken against its own cell's clean slab."], "run_times": ["a search for a fragment's poses with the learned potential PET-MAD (118 atoms): 749 s on 16 vCPUs (AMD EPYC).", "a search for a step's saddles with the learned potential PET-MAD (119 atoms): 538 s on 16 vCPUs (AMD EPYC).", "rev-vdW-DF2 search for a saddle and its ends in our DFT code, with the learned potential PET-MAD choosing the steps, 2 runs (119 atoms): 1,463 to 4,569 s each on 16 vCPUs (AMD EPYC, Intel Xeon).", "rev-vdW-DF2 relaxation of a slab in our DFT code (100 atoms): 82 s on 16 vCPUs (AMD EPYC).", "rev-vdW-DF2 single point on a slab in our DFT code, with a search for lower electronic states, 3 runs (100 to 119 atoms): 38 to 3,424 s each on 16 vCPUs (AMD EPYC, Intel Xeon).", "r²SCAN+rVV10 single point on a slab in our DFT code, with a search for lower electronic states, 2 runs (100 to 119 atoms): 295 to 399 s each on 16 vCPUs (AMD EPYC).", "optB88-vdW single point on a slab in our DFT code, with a search for lower electronic states, 2 runs (100 to 119 atoms): 97 to 112 s each on 16 vCPUs (AMD EPYC).", "RPBE single point on a slab in our DFT code, with a search for lower electronic states, 2 runs (100 to 119 atoms): 71 to 86 s each on 16 vCPUs (AMD EPYC).", "searches for saddles and their ends with a learned potential, and not DFT (119 atoms): 23 s on one shared H100.", "rev-vdW-DF2 force constants of an adsorbate by finite differences in our DFT code, 4 runs (119 atoms): 1,112 to 3,235 s each on 16 vCPUs (AMD EPYC, Intel Xeon)."]}